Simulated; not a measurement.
{"material": "amorphous SiO₂/largely crystalline HfO₂ with an oxide layer of W, at 3.6×10¹⁴ cations/cm²", "family": "thinner and thicker dipole layers between amorphous silica and largely crystalline hafnia", "design": {"dopant": "W", "codopant": null, "share": 50, "cations": 4}, "added_cations_1e14_per_cm2": {"W": 3.63}, "method": "Learned potentials made this structure. NEP89 quenched the two films, and PET-MAD relaxed them, and then, with every mass set to 25 u, melted the middle of the stack at 5000 K, held it at 3200 K for 4.5 ps, cooled it to 1400 K in 9 ps and then to 100 K, and relaxed it. r²SCAN at 500 eV (PAW, Γ point, dipole correction) then relaxed it for up to 12 steps, towards 0.12 eV/Å. Atoms tagged 0 stayed where the potentials put them, and those tagged 2 moved as one body. The undoped stacks' and crystalline oxides' values were calculated beforehand in the DFT code, with the same PAW files. A threshold shift is the vacuum step of a blank, which is the same stack with a layer of HfO₂, less this stack's. The blank's layer has as many cations as this one. What HSE06 adds to the blank is taken from a blank with eight. No cell was tested for whether bonds still join the silica to the hafnia.", "check_against_measurements": "At this dose the method failed its check. With La, Al and Y, mean shifts from the blank were 0.165 V off, where predicting no shift gives 0.166, though the three came out in the measured order. From the stack with no layer, which wasn't the check's zero, they were 0.05 V off. The measured values were interpolated or scaled from other doses, and the other elements and quantities are unchecked at this one. No measured shift was compared for W.", "limits": "There is no silicon channel, gate metal or fixed charge, and the layer was put at the interface by hand. The potentials have no explicit long-range electrostatics. PET-MAD's energies favour large dipoles more than r²SCAN's do, so it probably exaggerates differences between layers. The slab's free faces can set its gap. The melt's height is fixed by an assumed volume for each oxide, which the added thickness mostly repeats.", "note": "This is one small glass. Its step scatters from glass to glass by 0.6 to 1.2 V, depending on the layer, so only the mean of many is a prediction. A state's shares are as the DFT code divides it among the atoms, and another division would give other shares.", "zero_of_the_shifts": "The blank only adds HfO₂ to HfO₂, which should shift nothing, yet its vacuum step lies 0.21 ± 0.05 V from that of the stack with no layer, for an unknown cause. So the zero of these shifts is unsure by about that much, and those from the blank were mostly more negative than the measured ones. This layer's mean shift is negative from the blank and positive from the stack with no layer, so the calculation doesn't show which way it moves a threshold.", "threshold_shift_of_all_cells_V": {"mean": -0.189, "standard_error": 0.075, "cells": 126, "mean_from_the_stack_with_no_layer": 0.023}, "r2SCAN": {"vacuum_step_hafnia_less_silica_eV": -2.28, "slab_gap_eV": 3.385, "highest_filled_state_shares": {"O": 0.97, "Si": 0.0, "Hf": 0.03, "W": 0.0}, "lowest_empty_state_shares": {"O": 0.37, "Si": 0.0, "Hf": 0.12, "W": 0.51}, "threshold_shift_V": 0.878, "largest_force_left_eV_per_angstrom": 0.09, "dopants": {"W": {"effective_coordination_number": 4.08, "oxygen_bond_angstrom": 1.804, "share_of_its_oxygens_on_Si": 0.0, "share_of_its_oxygens_on_Hf": 0.82}}, "Si_O_Si_bridges": 46, "oxygens_on_one_Si": 4, "O_O_bonds": 0}, "structure_from_the_learned_potentials": {"cell_angstrom": [10.5, 10.5, 29.0], "elements": "O O O Si O Si Si Si Si O O O Si O O Si O O Si O Si O O Si O Si O Si O Si O O O O O Si O O Si O Si O O O O O O Si O O O O O O O Si O Si Si Si Si O Si O O O O O Si O O O O Hf O Hf Hf O O O O O O O O O Hf Hf O O O Hf O Hf O O O O Hf O Hf O O O Hf O Hf Hf O O O O Hf Hf Hf O Hf Hf O Hf O O O Hf Hf Hf O O O Hf O Hf O O O O O O O O Hf O O O W O O W O O O O W O O O O O O W", "tags": "1010011110010111110000110000100011111101010100100001000111101011010101002212212212222111212111222221221121112122122111121111221212211121211112221111111111111111", "positions_angstrom": [[2.893, 5.292, 10.342], [8.64, 5.703, 7.753], [2.192, 9.774, 9.351], [5.654, 4.928, 6.943], [6.681, 10.021, 9.053], [5.924, 0.938, 9.335], [0.68, 4.083, 12.043], [2.551, 6.316, 11.579], [1.614, 4.81, 9.437], [6.353, 4.644, 8.39], [8.553, 8.902, 7.635], [1.382, 2.677, 12.397], [1.719, 0.686, 8.734], [8.718, 1.693, 11.595], [8.713, 6.772, 12.493], [9.198, 0.145, 11.42], [4.601, 0.605, 10.213], [0.21, 0.211, 11.97], [2.967, 1.622, 6.165], [2.766, 3.223, 5.854], [8.082, 9.222, 9.132], [2.188, 3.916, 8.223], [8.049, 7.896, 10.065], [1.403, 1.251, 11.629], [8.873, 7.211, 5.606], [7.969, 4.474, 8.6], [9.904, 9.843, 5.594], [2.728, 4.519, 6.808], [9.727, 4.099, 12.698], [0.227, 0.651, 6.135], [0.451, 7.987, 6.976], [4.494, 1.259, 5.672], [7.005, 3.368, 12.616], [9.141, 10.248, 9.842], [8.16, 4.14, 10.21], [2.792, 8.316, 9.603], [1.393, 1.588, 10.024], [6.333, 7.569, 11.935], [8.563, 2.838, 6.212], [2.741, 0.495, 12.05], [8.208, 5.837, 6.182], [6.653, 2.056, 10.23], [2.876, 1.287, 7.759], [5.029, 1.669, 12.595], [8.455, 3.114, 7.826], [5.592, 3.574, 6.078], [1.564, 5.415, 12.529], [9.53, 8.482, 6.422], [0.432, 0.506, 7.751], [6.58, 5.996, 6.135], [1.726, 0.815, 5.473], [1.903, 7.612, 10.805], [4.114, 5.325, 7.069], [0.811, 6.047, 8.762], [7.326, 1.817, 5.797], [7.902, 7.914, 11.706], [4.785, 9.528, 12.403], [4.314, 0.464, 11.817], [4.826, 8.057, 11.72], [1.43, 6.865, 7.51], [7.684, 2.864, 11.161], [1.761, 5.754, 6.359], [5.977, 2.47, 13.62], [0.542, 4.148, 10.426], [8.563, 4.352, 5.526], [3.853, 6.893, 12.361], [5.712, 1.647, 7.91], [4.324, 8.238, 10.165], [5.797, 2.002, 6.34], [8.331, 9.455, 12.158], [2.737, 7.598, 8.14], [9.898, 2.016, 5.831], [8.191, 3.149, 21.714], [9.665, 10.148, 23.098], [5.096, 3.452, 14.572], [9.666, 3.148, 23.098], [1.827, 8.398, 21.995], [4.223, 0.149, 16.214], [0.46, 4.896, 23.466], [2.94, 6.648, 21.711], [8.405, 3.871, 15.557], [5.661, 6.65, 21.517], [8.519, 1.399, 23.527], [3.268, 4.898, 23.525], [8.189, 6.651, 21.715], [0.063, 3.088, 17.516], [6.272, 3.051, 19.136], [0.858, 10.23, 19.174], [0.46, 8.399, 23.469], [7.545, 8.41, 19.932], [5.66, 10.148, 21.517], [4.646, 10.201, 19.517], [2.947, 10.316, 18.513], [8.021, 6.596, 19.173], [0.414, 3.147, 21.51], [5.708, 1.398, 23.474], [2.942, 3.148, 21.71], [8.52, 8.4, 23.527], [4.414, 3.147, 23.101], [0.956, 0.225, 17.149], [7.078, 1.399, 22.002], [3.267, 1.399, 23.524], [5.242, 5.799, 16.256], [2.612, 4.844, 15.891], [7.079, 4.899, 22.001], [6.4, 8.778, 15.934], [4.682, 6.51, 19.505], [8.156, 10.311, 19.06], [0.411, 10.147, 21.512], [6.86, 5.048, 19.88], [0.412, 6.649, 21.512], [8.521, 4.901, 23.526], [8.747, 5.317, 13.86], [7.076, 8.4, 22.004], [1.83, 4.897, 21.995], [2.97, 6.456, 18.627], [1.105, 6.543, 19.265], [3.014, 3.03, 19.329], [4.564, 4.305, 18.7], [4.411, 10.148, 23.102], [1.5, 8.401, 19.92], [5.781, 2.49, 17.171], [1.695, 4.589, 19.873], [4.479, 3.981, 16.353], [1.828, 1.399, 21.994], [9.665, 6.649, 23.098], [7.202, 6.387, 14.724], [5.709, 4.898, 23.471], [2.214, 7.563, 15.106], [4.412, 6.647, 23.101], [5.664, 3.147, 21.516], [6.193, 0.477, 16.315], [8.128, 0.933, 17.1], [9.691, 1.162, 19.476], [3.267, 8.398, 23.523], [4.51, 1.803, 19.664], [0.46, 1.399, 23.466], [7.063, 1.368, 19.968], [10.4, 5.87, 14.784], [9.722, 9.16, 18.69], [9.972, 3.209, 19.445], [2.939, 10.149, 21.711], [8.188, 10.149, 21.714], [5.708, 8.398, 23.476], [6.637, 7.043, 16.293], [9.71, 5.461, 19.378], [8.25, 6.781, 17.138], [9.118, 2.494, 16.482], [6.686, 1.388, 14.605], [6.176, 10.135, 18.242], [2.175, 1.286, 14.986], [6.105, 6.985, 18.23], [1.417, 6.198, 15.734], [1.651, 1.647, 19.873], [0.692, 6.693, 17.3], [9.942, 1.715, 15.23], [4.384, 8.346, 20.007], [2.956, 2.568, 17.313], [8.213, 3.262, 18.484], [2.559, 0.875, 16.587]]}, "structure_after_r2SCAN": {"cell_angstrom": [10.5, 10.5, 29.0], "elements": "O O O Si O Si Si Si Si O O O Si O O Si O O Si O Si O O Si O Si O Si O Si O O O O O Si O O Si O Si O O O O O O Si O O O O O O O Si O Si Si Si Si O Si O O O O O Si O O O O Hf O Hf Hf O O O O O O O O O Hf Hf O O O Hf O Hf O O O O Hf O Hf O O O Hf O Hf Hf O O O O Hf Hf Hf O Hf Hf O Hf O O O Hf Hf Hf O O O Hf O Hf O O O O O O O O Hf O O O W O O W O O O O W O O O O O O W", "tags": "1010011110010111110000110000100011111101010100100001000111101011010101002212212212222111212111222221221121112122122111121111221212211121211112221111111111111111", "positions_angstrom": [[2.929, 5.309, 10.309], [8.64, 5.703, 7.753], [2.204, 9.784, 9.358], [5.654, 4.928, 6.943], [6.681, 10.021, 9.053], [5.938, 0.943, 9.327], [0.72, 4.129, 12.073], [2.615, 6.326, 11.554], [1.628, 4.82, 9.435], [6.353, 4.644, 8.39], [8.553, 8.902, 7.635], [1.361, 2.692, 12.398], [1.719, 0.686, 8.734], [8.759, 1.773, 11.604], [8.845, 6.905, 12.368], [9.198, 0.212, 11.397], [4.626, 0.663, 10.241], [0.211, 0.231, 11.957], [2.967, 1.622, 6.165], [2.766, 3.223, 5.854], [8.082, 9.222, 9.132], [2.188, 3.916, 8.223], [8.046, 7.907, 10.047], [1.405, 1.276, 11.623], [8.873, 7.211, 5.606], [7.969, 4.474, 8.6], [9.904, 9.843, 5.594], [2.728, 4.519, 6.808], [9.799, 4.251, 12.797], [0.227, 0.651, 6.135], [0.451, 7.987, 6.976], [4.494, 1.259, 5.672], [6.955, 3.5, 12.459], [9.129, 10.279, 9.832], [8.207, 4.174, 10.19], [2.815, 8.328, 9.592], [1.398, 1.6, 10.02], [6.367, 7.622, 11.946], [8.563, 2.838, 6.212], [2.746, 0.535, 12.065], [8.208, 5.837, 6.182], [6.726, 2.04, 10.19], [2.876, 1.287, 7.759], [5.005, 1.732, 12.651], [8.455, 3.114, 7.826], [5.592, 3.574, 6.078], [1.662, 5.427, 12.531], [9.53, 8.482, 6.422], [0.432, 0.506, 7.751], [6.58, 5.996, 6.135], [1.726, 0.815, 5.473], [1.947, 7.621, 10.803], [4.114, 5.325, 7.069], [0.811, 6.047, 8.762], [7.326, 1.817, 5.797], [7.917, 8.003, 11.673], [4.8, 9.573, 12.394], [4.322, 0.522, 11.836], [4.857, 8.104, 11.705], [1.43, 6.865, 7.51], [7.706, 2.907, 11.11], [1.761, 5.754, 6.359], [5.957, 2.711, 13.513], [0.57, 4.186, 10.46], [8.563, 4.352, 5.526], [3.912, 6.914, 12.337], [5.712, 1.647, 7.91], [4.353, 8.274, 10.151], [5.797, 2.002, 6.34], [8.295, 9.547, 12.135], [2.737, 7.598, 8.14], [9.898, 2.016, 5.831], [8.313, 3.831, 21.61], [9.787, 10.83, 22.994], [5.105, 3.779, 14.416], [9.789, 3.83, 22.994], [1.95, 9.08, 21.891], [4.332, 0.731, 16.15], [0.583, 5.578, 23.362], [3.063, 7.33, 21.606], [8.402, 4.376, 15.543], [5.784, 7.332, 21.412], [8.642, 2.081, 23.423], [3.391, 5.58, 23.42], [8.311, 7.333, 21.61], [0.169, 3.72, 17.428], [6.378, 3.704, 19.034], [0.961, 10.897, 19.086], [0.582, 9.081, 23.365], [7.651, 9.064, 19.843], [5.783, 10.83, 21.413], [4.736, 10.864, 19.449], [3.037, 10.97, 18.424], [8.146, 7.256, 19.092], [0.536, 3.829, 21.406], [5.831, 2.08, 23.369], [3.065, 3.83, 21.606], [8.642, 9.082, 23.423], [4.537, 3.829, 22.996], [1.031, 0.918, 17.074], [7.2, 2.081, 21.898], [3.39, 2.081, 23.42], [5.558, 6.254, 16.092], [2.817, 5.479, 15.827], [7.202, 5.581, 21.896], [6.558, 9.342, 15.844], [4.824, 7.169, 19.392], [8.274, 10.962, 19.001], [0.534, 10.829, 21.407], [6.983, 5.715, 19.786], [0.534, 7.331, 21.408], [8.643, 5.583, 23.422], [8.935, 5.63, 13.85], [7.198, 9.082, 21.9], [1.952, 5.578, 21.891], [3.11, 7.128, 18.521], [1.247, 7.221, 19.133], [3.128, 3.703, 19.197], [4.676, 4.961, 18.63], [4.534, 10.83, 22.997], [1.623, 9.07, 19.82], [5.907, 3.097, 17.102], [1.814, 5.262, 19.76], [4.656, 4.498, 16.175], [1.951, 2.08, 21.89], [9.787, 7.331, 22.994], [7.54, 6.994, 14.647], [5.832, 5.579, 23.367], [2.264, 8.1, 14.823], [4.535, 7.329, 22.997], [5.786, 3.829, 21.412], [6.298, 0.939, 16.255], [8.241, 1.488, 17.046], [9.802, 1.82, 19.402], [3.389, 9.08, 23.418], [4.598, 2.466, 19.596], [0.582, 2.081, 23.362], [7.161, 2.03, 19.871], [10.583, 6.232, 14.729], [9.835, 9.806, 18.61], [10.098, 3.889, 19.356], [3.062, 10.83, 21.607], [8.311, 10.831, 21.61], [5.83, 9.08, 23.372], [6.857, 7.598, 16.174], [9.839, 6.12, 19.279], [8.434, 7.406, 17.077], [9.221, 3.041, 16.444], [6.795, 1.797, 14.555], [6.274, 10.745, 18.208], [2.306, 1.875, 14.892], [6.235, 7.603, 18.094], [1.569, 6.768, 15.619], [1.753, 2.332, 19.77], [0.862, 7.371, 17.165], [10.048, 2.32, 15.163], [4.512, 9.002, 19.917], [3.095, 3.181, 17.193], [8.335, 3.894, 18.416], [2.668, 1.484, 16.5]]}, "run_times": ["melt and quench of 2 cells with the learned potential PET-MAD, 64 runs (160 atoms): 2,167 to 4,503 s each on 4 vCPUs (AMD EPYC, Intel Xeon).", "r²SCAN relaxation, 128 runs (160 atoms): 120 to 863 s each on 16 vCPUs (AMD EPYC, Intel Xeon).", "HSE06 single point, 4 runs (160 atoms): 440 to 1,287 s each on 16 vCPUs (AMD EPYC, Intel Xeon)."]}